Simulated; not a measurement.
{"formula": "FeCo", "space_group": "P-3m1", "property": "plasma frequency and Fermi velocity", "method": {"name": "r²SCAN", "program": "The DFT code and BoltzTraP2 26.3.1", "known_error": "In our tests on 28 metals, its plasma frequencies missed the measured ones by 13% in the median and were mostly too high, most of all in the magnets Fe and FeSn, at 1.7 and 2.6 times the measured."}, "notes": ["BoltzTraP2 interpolated the bands from 1103 irreducible k-points. The sums over the Fermi surface are at 300 K, without spin–orbit coupling. The plasma frequency is Drude's, unscreened. All electrons are taken to have one mean free path λ, which isn't calculated. Correlations that make electrons heavier are left out.", "These are the figures of the magnetic order that is given, and can change much with that order.", "The remaining notes are on the crystal's structure and ground state.", "r²SCAN puts the magnetic metals Cr, Fe and Co too low in energy beside many of their compounds, so one that has been made can seem unstable, most of all where that element is among its competing phases.", "r²SCAN can give a metal moments that are too large, or that the real one lacks, and can choose the wrong order."], "structure": {"cell": {"a": 4.004, "c": 9.836}, "sites": [["Fe", "2c", 0, 0, 0.1254], ["Fe", "2d", "1/3", "2/3", 0.2901], ["Fe", "2d", "1/3", "2/3", 0.5457], ["Co", "2c", 0, 0, 0.3748], ["Co", "2d", "1/3", "2/3", 0.0436], ["Co", "2d", "1/3", "2/3", 0.7924]], "relaxed_in": "r²SCAN", "starting_structure": "a calculated one from the Alexandria database"}, "values": {"plasma_frequency_eV": 6.53, "rms_fermi_velocity_1e5_m_per_s": 6.55, "resistivity_times_mean_free_path_1e-16_ohm_m2": 10.2, "lowest_plasma_frequency_eV": 6.43, "highest_plasma_frequency_eV": 6.58, "resistivity_times_mean_free_path_along_best_axis_1e-16_ohm_m2": 9.7, "resistivity_times_mean_free_path_along_worst_axis_1e-16_ohm_m2": 11.3, "spin_polarisation_of_current_percent": 81}, "ground_state": {"method": "r²SCAN", "program": "dft", "energy_above_hull_meV_per_atom": 53, "magnetic_order": "ferromagnetic"}, "notes_on_the_results": {"notes": ["The plasma frequency is 6.58 eV in the ab plane and 6.43 along c, with a root mean square of 6.53.", "The resistivity times λ is 9.70 × 10⁻¹⁶ Ω m² in the ab plane and 11.3 along c, with a harmonic mean of 10.2.", "The mean plasma frequency is 6.22 eV for the majority spin and 2.00 eV for the minority spin, which add in squares. In these sums the two spins have 0.13 and 0.30 states per eV and atom, with root-mean-square velocities of 11.3 and 2.40 × 10⁵ m/s. With one relaxation time, the current's spin polarisation is 81%, in favour of the majority spin.", "The remaining notes are on the crystal's structure and ground state.", "The crystal lies 53 meV per atom above another structure of this formula, a measured one (COD 9004229) in space group Pm-3m."]}, "run_times": {"this_property": ["r²SCAN single point with band energies, 14 runs (12 atoms, 576 k-points, spin-polarised): from 25 s (bands at 69 k-points) to 99 s (bands at 276 k-points) on 16 vCPUs (Intel Xeon), summing to 11 min.", "BoltzTraP2, band interpolation and Boltzmann transport, 4 runs (12 atoms, 13 bands): from 34 s (183 irreducible k-points) to 43 s (1,103 irreducible k-points) on 4 vCPUs (Intel Xeon), summing to 2.5 min.", "Together these used 3.0 vCPU-hours."]}}